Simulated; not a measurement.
{"material": "amorphous Tm₁O₁.₀₉N₀.₂₇ on Si", "family": "amorphous insulators on silicon, germanium and other cubic channels", "design": {"channel": "Si", "host": "Tm", "guest": null, "share": 0.3, "nitrogen": 0.2}, "what": "one periodic stack of amorphous Tm₁O₁.₀₉N₀.₂₇ and Si(001), with two interfaces", "formula": "Tm48N16O64Si88", "method": "A stack is periodic, with two abrupt interfaces on Si(001), and has no native oxide, interlayer, hydrogen or fixed charge. The insulator has just enough extra anions to take the electrons of the faces' cut bonds. The insulator was melted and quenched between the faces by the learned potential PET-MAD, with every mass set to 25 u, under restraints that keep the channel whole, its back bonds free of anions, the anions apart and the film unpolarised. Then r²SCAN relaxed it for up to about eight steps at one k-point, with the channel's inner planes held, and lined up the two sides by the potentials at their atoms. The insulator's edges are medians over 6 cells of the glass alone, which PET-MAD quenched and r²SCAN relaxed. They are from PBE0 with 1/ε∞ of exact exchange, in one snapshot of PET-MAD's zero-point and 300 K vibrations. The channel's edges are HSE06's at r²SCAN's lattice, with the valence edge raised as spin–orbit coupling raises r²SCAN's. The code is our DFT code, but for the channel's lattice and spin–orbit shift and the glass's ε∞, which are VASP's.", "check_against_measurements": {"summary": "This method failed its check, against internal photoemission from one group on 12 channels and photoemission from seven groups on silicon. Between channels, a change in the insulator's conduction edge over the channel's valence edge was 0.68 eV off (root mean square), where 0.5 was allowed and predicting no change gives 0.70. A change of insulator was 0.69 eV off for electrons, against 0.64, and 0.87 for holes, against 0.92. Without silica, both were about twice as far off as predicting no change. Against internal photoemission, the conduction edges of insulators other than silica lay 0.5 eV too low on silicon, on average, and 0.5 eV too high on germanium. Barriers for holes were 0.7 eV too high on average, and Al₂O₃'s and HfO₂'s on silicon 0.9 to 2.3 eV too high. Nine of the alloy channels weren't compared, SiGe among them. The channel's gap, which the barrier for electrons subtracts, is unchecked, as are the density, the permittivity and the bonds.", "properties": {}}, "known_limit": "Where our DFT code holds a lanthanide's 4f shell in the core, it uses pslibrary's PAW files with an added f projector. That projector was set by agreement with VASP, so a repeat in VASP isn't wholly independent.", "caveats": ["The potential feels no long-range field, and it sets where the ions near the interface end up, and so the interface's dipole. Melting eight pairs again in r²SCAN moved their mean barriers by up to 0.7 eV, and the standard errors leave that out.", "A stack has a gap if r²SCAN gives it over 0.3 eV at its one k-point. The others are averaged in, and the mean is unsound if they are the majority.", "The learned potential treated Tm as Lu. DFT has Tm with its 4f shell in the core, so the edges leave out any 4f levels.", "By our own rule, a cell is partly crystallised if its cations' strongest Bragg peak is over half a perfect crystal's. Glassy ones have 0.15 to 0.4 of it, and some lie between.", "The hybrid's gaps of these glasses can miss those of real films by about 2 eV either way. Silica's is 9.9 eV against a measured 8.9 (Afanas'ev and Stesmans, 2000)."], "this_stack": {"electron_barrier_ev": 1.022, "hole_barrier_ev": 1.867, "r2scan_gap_at_one_k_point_ev": 1.029}, "mean_of_all_stacks": {"electron_barrier_ev": 1.299, "hole_barrier_ev": 1.587, "percent_with_a_gap": 70.0}, "partly_crystallised": false, "strongest_bragg_peak_of_the_cations": 0.217, "mean_atom_of_the_channel_faces": {"bonds_to_insulator_anions": 2.0, "bonds_to_insulator_cations": 0.0, "bonds_along_the_face": 0.0, "share_with_under_four_bonds": 0.0}, "largest_force_left_ev_angstrom": 0.123, "quench_ps": 14.1, "structure_from_learned_potential": {"lattice_angstrom": [[10.88, 0.0, 0.0], [0.0, 10.88, 0.0], [0.0, 0.0, 30.749]], "sites_fractional": [["Si", 0.027, 0.0163, 0.4403], ["Si", 0.2119, 0.2351, 0.4404], ["Si", 0.9785, 0.474, 0.4453], ["Si", 0.2828, 0.7835, 0.4565], ["Si", 0.4812, 0.9892, 0.4354], ["Si", 0.7904, 0.248, 0.457], ["Si", 0.5122, 0.5222, 0.4344], ["Si", 0.7191, 0.7223, 0.4461], ["Si", 0.1129, 0.3765, 0.3957], ["Si", 0.3657, 0.131, 0.396], ["Si", 0.1367, 0.8679, 0.402], ["Si", 0.3667, 0.6396, 0.3993], ["Si", 0.632, 0.3618, 0.4035], ["Si", 0.8754, 0.123, 0.4003], ["Si", 0.6245, 0.8699, 0.398], ["Si", 0.8706, 0.6205, 0.4025], ["Si", 0.995, 0.2459, 0.353], ["Si", 0.2463, 0.9968, 0.3537], ["Si", 0.9995, 0.7484, 0.3576], ["Si", 0.2492, 0.5018, 0.3551], ["Si", 0.5012, 0.2527, 0.3548], ["Si", 0.7509, 0.9985, 0.3552], ["Si", 0.4978, 0.7503, 0.3532], ["Si", 0.7483, 0.4956, 0.3563], ["Si", 0.125, 0.125, 0.3096], ["Si", 0.375, 0.375, 0.3096], ["Si", 0.125, 0.625, 0.3096], ["Si", 0.375, 0.875, 0.3096], ["Si", 0.625, 0.125, 0.3096], ["Si", 0.875, 0.375, 0.3096], ["Si", 0.625, 0.625, 0.3096], ["Si", 0.875, 0.875, 0.3096], ["Si", 0.0, 0.0, 0.2654], ["Si", 0.25, 0.25, 0.2654], ["Si", 0.0, 0.5, 0.2654], ["Si", 0.25, 0.75, 0.2654], ["Si", 0.5, 0.0, 0.2654], ["Si", 0.75, 0.25, 0.2654], ["Si", 0.5, 0.5, 0.2654], ["Si", 0.75, 0.75, 0.2654], ["Si", 0.125, 0.375, 0.2211], ["Si", 0.375, 0.125, 0.2211], ["Si", 0.125, 0.875, 0.2211], ["Si", 0.375, 0.625, 0.2211], ["Si", 0.625, 0.375, 0.2211], ["Si", 0.875, 0.125, 0.2211], ["Si", 0.625, 0.875, 0.2211], ["Si", 0.875, 0.625, 0.2211], ["Si", 0.0, 0.25, 0.1769], ["Si", 0.25, 0.0, 0.1769], ["Si", 0.0, 0.75, 0.1769], ["Si", 0.25, 0.5, 0.1769], ["Si", 0.5, 0.25, 0.1769], ["Si", 0.75, 0.0, 0.1769], ["Si", 0.5, 0.75, 0.1769], ["Si", 0.75, 0.5, 0.1769], ["Si", 0.125, 0.125, 0.1327], ["Si", 0.375, 0.375, 0.1327], ["Si", 0.125, 0.625, 0.1327], ["Si", 0.375, 0.875, 0.1327], ["Si", 0.625, 0.125, 0.1327], ["Si", 0.875, 0.375, 0.1327], ["Si", 0.625, 0.625, 0.1327], ["Si", 0.875, 0.875, 0.1327], ["Si", 0.9987, 0.9991, 0.0883], ["Si", 0.2531, 0.2504, 0.0876], ["Si", 0.004, 0.4906, 0.089], ["Si", 0.2477, 0.7504, 0.0844], ["Si", 0.5044, 0.9933, 0.0875], ["Si", 0.752, 0.2513, 0.0898], ["Si", 0.4924, 0.5054, 0.087], ["Si", 0.7584, 0.7453, 0.09], ["Si", 0.1333, 0.3774, 0.0415], ["Si", 0.3729, 0.117, 0.0443], ["Si", 0.1021, 0.8631, 0.0415], ["Si", 0.3778, 0.6309, 0.0359], ["Si", 0.6143, 0.3659, 0.0484], ["Si", 0.8846, 0.1366, 0.0451], ["Si", 0.6463, 0.8735, 0.0447], ["Si", 0.8695, 0.6062, 0.047], ["Si", 0.0361, 0.2254, 0.998], ["Si", 0.2284, 0.0015, 0.0043], ["Si", 0.9929, 0.7016, 0.9961], ["Si", 0.22, 0.5234, 0.9918], ["Si", 0.5183, 0.2245, 0.0019], ["Si", 0.7422, 0.0352, 0.0026], ["Si", 0.5569, 0.7296, 0.9979], ["Si", 0.7258, 0.4947, 0.0045], ["O", 0.3501, 0.0538, 0.6962], ["O", 0.2402, 0.8596, 0.8774], ["O", 0.9953, 0.2711, 0.9494], ["Tm", 0.8486, 0.5303, 0.9092], ["O", 0.9876, 0.889, 0.7107], ["O", 0.7625, 0.7752, 0.4938], ["O", 0.0004, 0.8783, 0.8967], ["O", 0.1231, 0.124, 0.4591], ["N", 0.4225, 0.1705, 0.5438], ["Tm", 0.1778, 0.959, 0.7183], ["N", 0.4705, 0.9295, 0.7831], ["O", 0.2216, 0.7728, 0.7237], ["Tm", 0.6975, 0.9498, 0.6199], ["Tm", 0.2203, 0.2026, 0.5546], ["Tm", 0.8014, 0.85, 0.9225], ["O", 0.9792, 0.9526, 0.4859], ["O", 0.5584, 0.0911, 0.6284], ["N", 0.9049, 0.7002, 0.9496], ["Tm", 0.9542, 0.195, 0.6347], ["Tm", 0.0684, 0.1835, 0.7989], ["O", 0.9503, 0.3927, 0.6492], ["Tm", 0.7583, 0.4543, 0.6246], ["N", 0.7747, 0.1755, 0.5062], ["O", 0.9615, 0.3449, 0.7706], ["O", 0.6908, 0.5602, 0.8635], ["O", 0.6247, 0.8434, 0.6733], ["O", 0.6606, 0.124, 0.7281], ["Tm", 0.0906, 0.8737, 0.5368], ["Tm", 0.7912, 0.264, 0.752], ["Tm", 0.0515, 0.5299, 0.6096], ["O", 0.0025, 0.6485, 0.668], ["O", 0.1568, 0.3458, 0.8339], ["O", 0.4962, 0.627, 0.7036], ["O", 0.0253, 0.207, 0.571], ["Tm", 0.7953, 0.9734, 0.5158], ["Tm", 0.1389, 0.0223, 0.9088], ["N", 0.1334, 0.6486, 0.9792], ["Tm", 0.4422, 0.9757, 0.5301], ["O", 0.4316, 0.8509, 0.5968], ["O", 0.1015, 0.7261, 0.5879], ["Tm", 0.0972, 0.7078, 0.9099], ["O", 0.8851, 0.0901, 0.7774], ["O", 0.4775, 0.1732, 0.8192], ["Tm", 0.0064, 0.8374, 0.6387], ["O", 0.1924, 0.4249, 0.5696], ["Tm", 0.7643, 0.7105, 0.8141], ["Tm", 0.4666, 0.169, 0.8933], ["O", 0.4074, 0.4851, 0.7841], ["Tm", 0.3134, 0.979, 0.8269], ["O", 0.5502, 0.379, 0.6217], ["Tm", 0.6701, 0.3522, 0.8529], ["O", 0.0662, 0.5287, 0.4829], ["O", 0.421, 0.6458, 0.8965], ["Tm", 0.444, 0.4785, 0.9357], ["Tm", 0.0349, 0.4982, 0.81], ["O", 0.2655, 0.1945, 0.7663], ["Tm", 0.8556, 0.1793, 0.9059], ["O", 0.2867, 0.9445, 0.9595], ["Tm", 0.8936, 0.3235, 0.539], ["Tm", 0.2439, 0.5091, 0.5064], ["N", 0.7649, 0.8726, 0.8547], ["Tm", 0.5255, 0.7036, 0.6377], ["O", 0.2878, 0.2165, 0.6233], ["O", 0.7369, 0.8464, 0.763], ["O", 0.6221, 0.1197, 0.9899], ["Tm", 0.2705, 0.2399, 0.6932], ["O", 0.1666, 0.9452, 0.647], ["O", 0.4623, 0.3, 0.7136], ["Tm", 0.5671, 0.54, 0.533], ["Tm", 0.8173, 0.9809, 0.7236], ["O", 0.613, 0.6155, 0.4627], ["Tm", 0.6218, 0.9954, 0.8312], ["O", 0.7779, 0.2644, 0.6034], ["O", 0.2583, 0.299, 0.487], ["O", 0.5777, 0.8066, 0.9524], ["O", 0.5463, 0.0739, 0.4732], ["O", 0.4813, 0.9732, 0.8791], ["Tm", 0.0361, 0.7056, 0.7347], ["N", 0.883, 0.3697, 0.468], ["O", 0.4739, 0.3926, 0.8711], ["Tm", 0.0472, 0.405, 0.7083], ["O", 0.6145, 0.5901, 0.9849], ["Tm", 0.353, 0.4257, 0.6136], ["N", 0.3916, 0.8924, 0.4652], ["O", 0.8384, 0.042, 0.6564], ["N", 0.6591, 0.6319, 0.5918], ["O", 0.6694, 0.3667, 0.7873], ["O", 0.3347, 0.6203, 0.6379], ["Tm", 0.3446, 0.0209, 0.6259], ["Tm", 0.5613, 0.7953, 0.7398], ["Tm", 0.5645, 0.4698, 0.7392], ["O", 0.6688, 0.1636, 0.8758], ["O", 0.603, 0.3578, 0.5257], ["N", 0.89, 0.5083, 0.5715], ["O", 0.2779, 0.1335, 0.8758], ["Tm", 0.4699, 0.263, 0.4848], ["O", 0.6016, 0.6417, 0.783], ["Tm", 0.8205, 0.689, 0.5566], ["O", 0.8109, 0.0208, 0.9549], ["Tm", 0.2921, 0.5936, 0.7098], ["Tm", 0.4696, 0.1091, 0.7504], ["N", 0.0352, 0.5407, 0.8819], ["Tm", 0.4059, 0.8335, 0.9179], ["Tm", 0.6012, 0.2412, 0.6683], ["O", 0.13, 0.1073, 0.9818], ["O", 0.0747, 0.2047, 0.697], ["O", 0.1341, 0.9841, 0.7924], ["Tm", 0.6169, 0.1967, 0.5657], ["O", 0.2356, 0.9928, 0.5576], ["N", 0.1321, 0.5382, 0.7511], ["Tm", 0.2954, 0.7199, 0.5782], ["O", 0.432, 0.4711, 0.4766], ["O", 0.7211, 0.3811, 0.6981], ["Tm", 0.3396, 0.3207, 0.8117], ["O", 0.9472, 0.6833, 0.7975], ["Tm", 0.1172, 0.3709, 0.9018], ["Tm", 0.9531, 0.9438, 0.8312], ["O", 0.2269, 0.4264, 0.6736], ["N", 0.8867, 0.8774, 0.5764], ["O", 0.6345, 0.9899, 0.5546], ["N", 0.2331, 0.7343, 0.5067], ["N", 0.001, 0.1148, 0.8647], ["O", 0.4824, 0.2803, 0.954], ["N", 0.2582, 0.4431, 0.9461], ["Tm", 0.4965, 0.5804, 0.8374], ["O", 0.3913, 0.5576, 0.5578], ["O", 0.7789, 0.4269, 0.9621], ["O", 0.8498, 0.353, 0.8754]]}, "structure_after_r2scan": {"lattice_angstrom": [[10.88, 0.0, 0.0], [0.0, 10.88, 0.0], [0.0, 0.0, 30.749]], "sites_fractional": [["Si", 0.0208, 0.0229, 0.4414], ["Si", 0.2153, 0.2346, 0.4392], ["Si", 0.9834, 0.4773, 0.4425], ["Si", 0.2742, 0.7907, 0.4561], ["Si", 0.4838, 0.9806, 0.4345], ["Si", 0.7819, 0.267, 0.4528], ["Si", 0.5103, 0.5251, 0.4301], ["Si", 0.7214, 0.725, 0.4432], ["Si", 0.1162, 0.3755, 0.3944], ["Si", 0.3696, 0.1292, 0.3967], ["Si", 0.1316, 0.8747, 0.4028], ["Si", 0.3617, 0.6438, 0.3985], ["Si", 0.632, 0.3686, 0.4005], ["Si", 0.8709, 0.1288, 0.4003], ["Si", 0.6256, 0.8688, 0.3951], ["Si", 0.8753, 0.6249, 0.4015], ["Si", 0.9956, 0.246, 0.3523], ["Si", 0.2466, 0.9979, 0.3539], ["Si", 0.0011, 0.7518, 0.3566], ["Si", 0.2502, 0.5021, 0.3541], ["Si", 0.5014, 0.2525, 0.3542], ["Si", 0.7522, 0.0004, 0.3542], ["Si", 0.4963, 0.7489, 0.3519], ["Si", 0.7522, 0.5001, 0.355], ["Si", 0.125, 0.125, 0.3096], ["Si", 0.375, 0.375, 0.3096], ["Si", 0.125, 0.625, 0.3096], ["Si", 0.375, 0.875, 0.3096], ["Si", 0.625, 0.125, 0.3096], ["Si", 0.875, 0.375, 0.3096], ["Si", 0.625, 0.625, 0.3096], ["Si", 0.875, 0.875, 0.3096], ["Si", 0.0, 0.0, 0.2654], ["Si", 0.25, 0.25, 0.2654], ["Si", 0.0, 0.5, 0.2654], ["Si", 0.25, 0.75, 0.2654], ["Si", 0.5, 0.0, 0.2654], ["Si", 0.75, 0.25, 0.2654], ["Si", 0.5, 0.5, 0.2654], ["Si", 0.75, 0.75, 0.2654], ["Si", 0.125, 0.375, 0.2211], ["Si", 0.375, 0.125, 0.2211], ["Si", 0.125, 0.875, 0.2211], ["Si", 0.375, 0.625, 0.2211], ["Si", 0.625, 0.375, 0.2211], ["Si", 0.875, 0.125, 0.2211], ["Si", 0.625, 0.875, 0.2211], ["Si", 0.875, 0.625, 0.2211], ["Si", 0.0, 0.25, 0.1769], ["Si", 0.25, 0.0, 0.1769], ["Si", 0.0, 0.75, 0.1769], ["Si", 0.25, 0.5, 0.1769], ["Si", 0.5, 0.25, 0.1769], ["Si", 0.75, 0.0, 0.1769], ["Si", 0.5, 0.75, 0.1769], ["Si", 0.75, 0.5, 0.1769], ["Si", 0.125, 0.125, 0.1327], ["Si", 0.375, 0.375, 0.1327], ["Si", 0.125, 0.625, 0.1327], ["Si", 0.375, 0.875, 0.1327], ["Si", 0.625, 0.125, 0.1327], ["Si", 0.875, 0.375, 0.1327], ["Si", 0.625, 0.625, 0.1327], ["Si", 0.875, 0.875, 0.1327], ["Si", 0.9995, 0.9992, 0.0885], ["Si", 0.2522, 0.2513, 0.0881], ["Si", 0.0023, 0.4917, 0.0889], ["Si", 0.2477, 0.75, 0.0845], ["Si", 0.5043, 0.9944, 0.0877], ["Si", 0.7517, 0.2521, 0.0903], ["Si", 0.4924, 0.5068, 0.0872], ["Si", 0.7568, 0.747, 0.09], ["Si", 0.1338, 0.3797, 0.0418], ["Si", 0.3724, 0.1181, 0.045], ["Si", 0.1029, 0.8636, 0.0412], ["Si", 0.3769, 0.6307, 0.0353], ["Si", 0.6151, 0.3681, 0.049], ["Si", 0.8848, 0.1385, 0.046], ["Si", 0.646, 0.8765, 0.0442], ["Si", 0.8678, 0.6084, 0.047], ["Si", 0.0363, 0.2282, 0.999], ["Si", 0.2289, 0.0036, 0.0047], ["Si", 0.9924, 0.7054, 0.9969], ["Si", 0.2182, 0.5235, 0.9908], ["Si", 0.517, 0.2269, 0.0034], ["Si", 0.7414, 0.0413, 0.0031], ["Si", 0.5546, 0.7329, 0.9979], ["Si", 0.7244, 0.4967, 0.0042], ["O", 0.341, 0.0735, 0.6929], ["O", 0.2374, 0.8781, 0.8752], ["O", 0.9974, 0.2733, 0.9501], ["Tm", 0.8458, 0.5395, 0.9092], ["O", 0.9693, 0.9022, 0.7077], ["O", 0.7547, 0.7768, 0.4922], ["O", 0.0003, 0.8971, 0.899], ["O", 0.1222, 0.1276, 0.4591], ["N", 0.4269, 0.1721, 0.5397], ["Tm", 0.1565, 0.0023, 0.7135], ["N", 0.4625, 0.9443, 0.7806], ["O", 0.2049, 0.8086, 0.7034], ["Tm", 0.716, 0.9657, 0.6181], ["Tm", 0.2256, 0.2177, 0.5515], ["Tm", 0.8028, 0.8604, 0.9237], ["O", 0.9646, 0.9655, 0.4871], ["O", 0.5545, 0.1018, 0.6265], ["N", 0.9073, 0.708, 0.9497], ["Tm", 0.9801, 0.185, 0.6339], ["Tm", 0.0703, 0.2027, 0.7952], ["O", 0.9676, 0.3873, 0.6442], ["Tm", 0.7683, 0.4586, 0.6221], ["N", 0.7548, 0.1998, 0.5021], ["O", 0.9688, 0.3719, 0.7679], ["O", 0.6938, 0.5705, 0.8625], ["O", 0.6447, 0.8603, 0.6748], ["O", 0.6578, 0.1425, 0.7313], ["Tm", 0.0829, 0.8904, 0.539], ["Tm", 0.8008, 0.2842, 0.7487], ["Tm", 0.0647, 0.5307, 0.6067], ["O", 0.01, 0.6354, 0.6715], ["O", 0.1556, 0.3602, 0.8329], ["O", 0.4895, 0.6431, 0.7031], ["O", 0.0325, 0.2073, 0.5663], ["Tm", 0.7571, 0.0011, 0.4984], ["Tm", 0.1441, 0.0383, 0.9089], ["N", 0.1306, 0.6481, 0.9797], ["Tm", 0.4511, 0.9801, 0.5303], ["O", 0.4475, 0.8662, 0.5965], ["O", 0.118, 0.7355, 0.5909], ["Tm", 0.0952, 0.7202, 0.9114], ["O", 0.8875, 0.1089, 0.7746], ["O", 0.495, 0.1839, 0.8193], ["Tm", 0.0206, 0.8395, 0.6403], ["O", 0.2059, 0.4282, 0.5648], ["Tm", 0.7637, 0.7216, 0.8144], ["Tm", 0.4802, 0.1699, 0.8956], ["O", 0.4229, 0.4746, 0.7894], ["Tm", 0.3102, 0.997, 0.8244], ["O", 0.56, 0.3755, 0.6182], ["Tm", 0.6736, 0.3558, 0.8503], ["O", 0.07, 0.5273, 0.4809], ["O", 0.4147, 0.6505, 0.8967], ["Tm", 0.4446, 0.4829, 0.938], ["Tm", 0.0471, 0.5183, 0.8086], ["O", 0.276, 0.1981, 0.7704], ["Tm", 0.8598, 0.186, 0.906], ["O", 0.2863, 0.9506, 0.9588], ["Tm", 0.8989, 0.3299, 0.5371], ["Tm", 0.2503, 0.519, 0.5021], ["N", 0.7711, 0.8832, 0.8554], ["Tm", 0.539, 0.7221, 0.6365], ["O", 0.2959, 0.2373, 0.6206], ["O", 0.7209, 0.8744, 0.769], ["O", 0.6196, 0.1224, 0.9892], ["Tm", 0.2791, 0.2678, 0.6909], ["O", 0.1134, 0.0159, 0.6436], ["O", 0.4696, 0.3131, 0.7099], ["Tm", 0.5734, 0.559, 0.5281], ["Tm", 0.8025, 0.9958, 0.7232], ["O", 0.6133, 0.6185, 0.4568], ["Tm", 0.6267, 0.0036, 0.8271], ["O", 0.7891, 0.2765, 0.5965], ["O", 0.2658, 0.3021, 0.4841], ["O", 0.572, 0.8096, 0.9522], ["O", 0.5664, 0.0538, 0.4716], ["O", 0.4848, 0.9776, 0.8764], ["Tm", 0.0395, 0.7291, 0.7344], ["N", 0.8826, 0.3788, 0.4644], ["O", 0.484, 0.3961, 0.8746], ["Tm", 0.0489, 0.4383, 0.7049], ["O", 0.6142, 0.5938, 0.9843], ["Tm", 0.3698, 0.4415, 0.6083], ["N", 0.3913, 0.8913, 0.4654], ["O", 0.8125, 0.095, 0.66], ["N", 0.6624, 0.6384, 0.5898], ["O", 0.6842, 0.3897, 0.785], ["O", 0.3541, 0.6352, 0.6307], ["Tm", 0.3597, 0.0465, 0.6238], ["Tm", 0.5568, 0.8094, 0.7402], ["Tm", 0.5609, 0.4802, 0.7394], ["O", 0.6768, 0.1676, 0.8756], ["O", 0.5927, 0.3754, 0.5256], ["N", 0.8996, 0.5203, 0.5696], ["O", 0.2894, 0.1529, 0.8742], ["Tm", 0.481, 0.2677, 0.482], ["O", 0.5969, 0.6569, 0.7829], ["Tm", 0.8252, 0.7039, 0.5564], ["O", 0.8118, 0.0316, 0.9556], ["Tm", 0.2872, 0.6278, 0.6984], ["Tm", 0.4653, 0.1273, 0.75], ["N", 0.0342, 0.5557, 0.881], ["Tm", 0.4036, 0.8409, 0.9157], ["Tm", 0.6204, 0.2425, 0.6679], ["O", 0.1307, 0.1106, 0.9829], ["O", 0.088, 0.2204, 0.7033], ["O", 0.1282, 0.993, 0.7879], ["Tm", 0.6177, 0.2177, 0.5661], ["O", 0.2475, 0.9877, 0.5594], ["N", 0.1492, 0.5669, 0.7492], ["Tm", 0.3058, 0.7413, 0.5731], ["O", 0.4335, 0.4719, 0.4721], ["O", 0.7295, 0.3976, 0.6949], ["Tm", 0.3449, 0.3202, 0.8202], ["O", 0.9466, 0.6981, 0.7954], ["Tm", 0.1093, 0.3794, 0.901], ["Tm", 0.9591, 0.9571, 0.8316], ["O", 0.2284, 0.4505, 0.6669], ["N", 0.8935, 0.8785, 0.586], ["O", 0.6478, 0.0043, 0.5535], ["N", 0.2181, 0.7426, 0.5051], ["N", 0.0104, 0.1303, 0.8627], ["O", 0.4793, 0.284, 0.956], ["N", 0.2559, 0.4459, 0.9448], ["Tm", 0.5005, 0.5858, 0.8393], ["O", 0.3961, 0.5754, 0.551], ["O", 0.7766, 0.4306, 0.9613], ["O", 0.8524, 0.3611, 0.8764]]}, "definitions": "The barrier for holes is the channel's valence edge less the insulator's, and that for electrons is the insulator's conduction edge less the channel's. By our own rule, the glass's valence edge passes over one filled level for every 20 anions, which in oxides usually puts it 0.2 to 0.7 eV under the highest, and with nitrogen can put it further. Its conduction edge passes over up to as many empty levels that are spread over fewer than ten atoms.", "run_times": ["r²SCAN and HSE06 on the channel's crystal in our DFT code (8 atoms): 26 s on 16 vCPUs (Intel Xeon).", "melt, quench and vibrations of the glass with PET-MAD, 6 runs (97 atoms): 1,436 to 1,879 s each on 4 vCPUs (AMD EPYC, Intel Xeon).", "r²SCAN relaxation of the glass in our DFT code, 6 runs (97 atoms): 157 to 690 s each on 16 vCPUs (AMD EPYC, Intel Xeon).", "levels of the glass in our DFT code, once with HSE06 and twice with dielectric-dependent PBE0, 6 runs (97 atoms): 220 to 539 s each on 16 vCPUs (AMD EPYC, Intel Xeon).", "melt and quench of the insulator on the channel with PET-MAD, 10 runs (216 atoms): 531 to 3,846 s each on 16 vCPUs (AMD EPYC, Intel Xeon).", "r²SCAN relaxation of the stack in our DFT code, 10 runs (216 atoms): 130 to 386 s each on 16 vCPUs (AMD EPYC, Intel Xeon)."]}